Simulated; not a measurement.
{"formula": "GeF3", "space_group": "Fm-3m", "property": "Seebeck coefficient against doping and temperature", "of": {"carriers": "holes"}, "method": {"name": "Boltzmann equation at a constant relaxation time, on HSE06's bands with spin–orbit coupling, as our own script fitted them to its levels and r²SCAN's", "program": "The DFT code and BoltzTraP2 26.3.1", "known_error": "In our only tests with gaps over 1 eV in r²SCAN, on three oxides and TiCoSb, whose gaps reach 2.2 eV, it fell short of all 14 measured coefficients, typically by a third."}, "notes": ["BoltzTraP2 interpolated the bands from 163 k-points that symmetry leaves distinct, and misses further points near the edges by about 1 meV.", "Each mass is that of one parabolic band with as many holes and the same conductivity or Seebeck coefficient.", "While one sign of carrier conducts, the coefficient depends on how the relaxation time changes with energy, and not on its length. The second set of values has scattering in proportion to the density of states, which in doped crystals missed measurements by more, nearly always falling short, and sometimes had the wrong sign.", "Doping only moves the Fermi level in the static crystal's bands, which is crude at 10²¹ per cm³. Phonon drag and polarons are left out, and whether the crystal can be so doped or so heated isn't calculated.", "The remaining notes are on the crystal's structure and ground state.", "The gap of a halide in r²SCAN is typically 25 to 35% too narrow, by our tests."], "caution": "Some of these results are doubtful; see the notes after them.", "structure": {"cell": {"a": 8.053}, "sites": [["Ge", "4a", 0, 0, 0], ["Ge", "4b", 0.5, 0.5, 0.5], ["F", "24e", 0.2241, 0, 0]], "relaxed_in": "r²SCAN", "starting_structure": "a calculated one, made by putting other elements into a structure from the Materials Project or the Crystallography Open Database and relaxing it with the learned potential PET-OMat"}, "values": {"net_doping_per_cm3": [1e+18, 1e+19, 1e+20, 1e+21], "seebeck_coefficient_microvolt_per_K": {"300 K": [709, 510, 312, 116], "600 K": [760, 562, 363, 162], "900 K": [786, 588, 389, 188]}, "seebeck_coefficient_with_scattering_by_density_of_states_microvolt_per_K": {"300 K": [704, 505, 310, 124], "600 K": [769, 571, 373, 175], "900 K": [800, 601, 403, 203]}, "conductivity_over_relaxation_time_1e18_per_ohm_m_s": {"300 K": [0.022, 0.22, 2.2, 22], "600 K": [0.021, 0.21, 2.1, 21], "900 K": [0.021, 0.21, 2.1, 20]}, "fermi_level_below_the_valence_band_top_eV": {"300 K": [-0.16, -0.1, -0.03, 0.05], "600 K": [-0.35, -0.23, -0.11, 0.03], "900 K": [-0.56, -0.38, -0.2, 0.0]}, "conductivity_mass_in_electron_masses": {"300 K": [1.3, 1.3, 1.3, 1.3], "600 K": [1.3, 1.3, 1.3, 1.3], "900 K": [1.4, 1.4, 1.4, 1.4]}, "seebeck_mass_in_electron_masses": {"300 K": [5.3, 5.3, 5.2, 4.3], "600 K": [3.9, 3.9, 3.9, 3.4], "900 K": [3.2, 3.2, 3.2, 2.9]}, "highest_power_factor_over_relaxation_time_1e10_W_per_m_K2_s": {"300 K": 33, "600 K": 56, "900 K": 71}, "doping_at_that_power_factor_per_cm3": {"300 K": 5e+20, "600 K": 8e+20, "900 K": 1e+21}, "seebeck_coefficient_at_that_power_factor_microvolt_per_K": {"300 K": 174, "600 K": 179, "900 K": 188}, "gap_of_these_bands_eV": 5.15}, "ground_state": {"method": "r²SCAN", "program": "dft", "energy_above_hull_meV_per_atom": 34, "magnetic_order": "none"}, "notes_on_the_results": {"notes": ["The bands are r²SCAN's, corrected by a fit to HSE06's own levels at 39 k-points. Near the edges the fit misses a point that is left out of it by about 1 meV, on average.", "The bands have a gap of 5.15 eV, against a gap of 4.27 eV in r²SCAN with spin–orbit coupling.", "Within 0.3 eV of their top, the valence bands have maxima at X (3 valleys). Valleys with a barrier of under 15 meV between them count as one.", "The highest power factor is sought among the dopings of 10¹⁷ to 10²¹ per cm³ that give the coefficient the carriers' own sign, and leave the Fermi level within 0.5 eV of the gap. At 900 K it is still rising at one of those limits.", "The remaining notes are on the crystal's structure and ground state.", "Only estimates put some other structures of this formula higher, so one may still be lower. They rest partly on a stored DFT result in the DFT code's r²SCAN+rVV10, shifted by a fit to the scale of the DFT code's r²SCAN, and partly on a structure that a learned potential relaxed, and DFT didn't."]}, "run_times": {"this_property": ["r²SCAN+SOC single point with band energies, 4 runs (8 atoms, 4×4×4 k-mesh): from 7 s (bands at 4 k-points) to 14 s (bands at 20 k-points) on 4 vCPUs (AMD EPYC), summing to 38 s.", "r²SCAN+SOC single point with band energies, 2 runs (8 atoms, 4×4×4 k-mesh): 13 s (bands at 95 k-points) and 13 s (bands at 84 k-points) on 16 vCPUs (AMD EPYC).", "Gaussian-process model of a hybrid's correction to the bands, 3 runs: 1 to 2 s each on 4 vCPUs (Intel Xeon), summing to 5 s.", "HSE06+SOC single point with band energies, 2 runs (8 atoms, 4×4×4 k-mesh, light settings): 32 s (bands at 13 k-points) and 42 s (bands at 18 k-points) on 16 vCPUs (AMD EPYC).", "BoltzTraP2, band interpolation and Boltzmann transport (8 atoms, 2 bands, 163 irreducible k-points): 5 s on 4 vCPUs (Intel Xeon).", "BoltzTraP2, band interpolation and search for valleys (8 atoms, 2 bands, 163 irreducible k-points): 3 s on 4 vCPUs (Intel Xeon).", "Together these used 30 vCPU-minutes."]}}